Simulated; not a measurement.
{"formula": "CuGaSe2", "space_group": "I-42d", "property": "relaxed structure and ground state", "method": {"name": "r²SCAN-L", "program": "VASP 6.6.1", "in_general": "The crystal is relaxed with density functional theory in VASP, a plane-wave PAW code, using r²SCAN-L, a meta-GGA functional that takes the density's Laplacian in place of the orbitals' kinetic energy, with spin. DFT starts from a learned potential's guess (PET-MAD or PET-OMat) where that lies near the starting structure, and from the starting structure too where the guess goes far. A few collinear magnetic orders are tried wherever a moment survives, and the relaxation keeps the starting symmetry unless such an order lowers it. All this is at 0 K, for perfectly ordered crystals, without zero-point energy, spin–orbit coupling, a Hubbard U or long-range dispersion forces. VASP gives the energies, forces and stresses, and our own optimiser moves the atoms and the cell, with the stress corrected for the finite cutoff. With moments it converges badly in VASP at these settings. In our tests on 16 small magnets a tenth of its runs failed, and only four crystals had a result after four or more hours on 16 CPUs. Four elements that it doesn't take here converged in it to energies that seem too low by over 0.1 eV per atom, and a compound could do the same.", "caveats": ["In our tests this functional took one or more elements, which it isn't run on, to energies that seem too low by over 0.1 eV per atom. A compound could do the same."]}, "values": {"volume_Å3_per_atom": 22.12, "density_g_per_cm3": 5.46, "formation_energy_eV_per_atom": -0.526, "band_gap_eV": 0.32, "least_direct_gap_eV": 0.32, "magnetic_order": "none"}, "structure": {"cell": {"a": 5.635, "c": 11.147}, "sites": [["Cu", "4a", 0, 0, 0], ["Ga", "4b", 0, 0, 0.5], ["Se", "8d", 0.2464, 0.25, 0.125]], "relaxed_in": "r²SCAN-L", "starting_structure": "a measured one from the Crystallography Open Database", "before_relaxation": {"space_group": "I-42d", "cell": {"a": 5.619, "c": 11.026}, "sites": [["Cu", "4a", 0, 0, 0], ["Ga", "4b", 0, 0, 0.5], ["Se", "8d", 0.2506, 0.25, 0.125]]}}, "measured": ["Measured at 293 K: a = 5.619 Å and c = 11.026 Å (Souilah et al., Journal of Solid State Chemistry, 2010; COD 1563485). The relaxed volume is 1.7% larger. In the measured cell, the relaxed fractional coordinates put every atom within 0.03 Å of its measured place."], "notes_on_the_results": {"notes": ["Relaxed CuGaSe₂: space group I-42d, 8 atoms in the primitive cell, 22.12 Å³ per atom, 5.46 g/cm³", "Neighbours: Cu has 4 Se at 2.42 Å [CuSe₄ tetrahedron]. Ga has 4 Se at 2.44 Å [GaSe₄ tetrahedron]. Se has 2 Cu at 2.42 Å and 2 Ga at 2.44 Å. The shortest Cu–Cu distance is 3.96 Å, Cu–Ga 3.96 Å and Ga–Ga 3.96 Å.", "Formation energy: −0.526 eV per atom, from fcc Cu (space group Fm-3m), α-Ga (space group Cmce) and trigonal Se (space group P3_121).", "Magnetism: no moments survive from a start with parallel spins.", "Band gap (r²SCAN-L): 0.32 eV, direct, at Γ."]}, "run_times": {"this_calculation": ["VASP, r²SCAN-L single point, 3 runs (8 atoms): from 92 s (32 k-points, spin-polarised, light settings) to 3.5 min (128 k-points) on 4 vCPUs, summing to 7.9 min.", "The learned potential PET-OMat, finite-difference Hessian to precondition DFT's relaxation (8 atoms): 10 s on 4 vCPUs (AMD EPYC).", "VASP, r²SCAN-L relaxation (8 atoms, 75 k-points, 3 steps): 8.8 min on 16 vCPUs (AMD EPYC).", "VASP, r²SCAN-L single point with band energies (8 atoms, 147 k-points, bands at 76 k-points): 2.2 min on 16 vCPUs (AMD EPYC).", "Together these used 3.5 vCPU-hours."]}}